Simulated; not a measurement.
{"material": "amorphous BaO on Si", "family": "amorphous insulators on silicon, germanium and other cubic channels", "design": {"channel": "Si", "host": "Ba", "guest": null, "share": 0.3, "nitrogen": 0}, "what": "one periodic stack of partly crystallised BaO and Si(001), with two interfaces", "formula": "Ba49O65Si88", "method": "A stack is periodic, with two abrupt interfaces on Si(001), and has no native oxide, interlayer, hydrogen or fixed charge. The insulator has just enough extra anions to take the electrons of the faces' cut bonds. The insulator was melted and quenched between the faces by the learned potential PET-MAD, with every mass set to 25 u, under restraints that keep the channel whole, its back bonds free of anions, the anions apart and the film unpolarised. Then r²SCAN relaxed it for up to about eight steps at one k-point, with the channel's inner planes held, and lined up the two sides by the potentials at their atoms. The insulator's edges are medians over 6 cells of the glass alone, which PET-MAD quenched and r²SCAN relaxed. They are from PBE0 with 1/ε∞ of exact exchange, in one snapshot of PET-MAD's zero-point and 300 K vibrations. The channel's edges are HSE06's at r²SCAN's lattice, with the valence edge raised as spin–orbit coupling raises r²SCAN's. The code is our DFT code, but for the channel's lattice and spin–orbit shift and the glass's ε∞, which are VASP's.", "check_against_measurements": {"summary": "This method failed its check, against internal photoemission from one group on 12 channels and photoemission from seven groups on silicon. Between channels, a change in the insulator's conduction edge over the channel's valence edge was 0.68 eV off (root mean square), where 0.5 was allowed and predicting no change gives 0.70. A change of insulator was 0.69 eV off for electrons, against 0.64, and 0.87 for holes, against 0.92. Without silica, both were about twice as far off as predicting no change. Against internal photoemission, the conduction edges of insulators other than silica lay 0.5 eV too low on silicon, on average, and 0.5 eV too high on germanium. Barriers for holes were 0.7 eV too high on average, and Al₂O₃'s and HfO₂'s on silicon 0.9 to 2.3 eV too high. Nine of the alloy channels weren't compared, SiGe among them. The channel's gap, which the barrier for electrons subtracts, is unchecked, as are the density, the permittivity and the bonds.", "properties": {}}, "caveats": ["The potential feels no long-range field, and it sets where the ions near the interface end up, and so the interface's dipole. Melting eight pairs again in r²SCAN moved their mean barriers by up to 0.7 eV, and the standard errors leave that out.", "A stack has a gap if r²SCAN gives it over 0.3 eV at its one k-point. The others are averaged in, and the mean is unsound if they are the majority.", "By our own rule, a cell is partly crystallised if its cations' strongest Bragg peak is over half a perfect crystal's. Glassy ones have 0.15 to 0.4 of it, and some lie between.", "The hybrid's gaps of these glasses can miss those of real films by about 2 eV either way. Silica's is 9.9 eV against a measured 8.9 (Afanas'ev and Stesmans, 2000)."], "this_stack": {"electron_barrier_ev": null, "hole_barrier_ev": null, "r2scan_gap_at_one_k_point_ev": 0.295}, "mean_of_all_stacks": {"electron_barrier_ev": null, "hole_barrier_ev": null, "percent_with_a_gap": 40.0}, "partly_crystallised": true, "strongest_bragg_peak_of_the_cations": 0.678, "mean_atom_of_the_channel_faces": {"bonds_to_insulator_anions": 1.875, "bonds_to_insulator_cations": 0.0, "bonds_along_the_face": 0.125, "share_with_under_four_bonds": 0.0}, "largest_force_left_ev_angstrom": 0.083, "quench_ps": 13.8, "structure_from_learned_potential": {"lattice_angstrom": [[10.88, 0.0, 0.0], [0.0, 10.88, 0.0], [0.0, 0.0, 38.885]], "sites_fractional": [["Si", 0.0132, 0.0152, 0.35], ["Si", 0.2266, 0.2266, 0.3496], ["Si", 0.9532, 0.4529, 0.3502], ["Si", 0.2639, 0.7653, 0.3502], ["Si", 0.4774, 0.9773, 0.3498], ["Si", 0.7857, 0.287, 0.3502], ["Si", 0.5145, 0.5143, 0.3504], ["Si", 0.7269, 0.7259, 0.3498], ["Si", 0.1168, 0.371, 0.3157], ["Si", 0.3719, 0.1216, 0.3148], ["Si", 0.1217, 0.8725, 0.315], ["Si", 0.3721, 0.6222, 0.3152], ["Si", 0.6264, 0.3734, 0.3156], ["Si", 0.8724, 0.1273, 0.3156], ["Si", 0.6219, 0.8712, 0.3149], ["Si", 0.8711, 0.6164, 0.3157], ["Si", 0.9977, 0.2472, 0.2793], ["Si", 0.2471, 0.9975, 0.2795], ["Si", 0.9966, 0.7455, 0.2808], ["Si", 0.2456, 0.497, 0.2809], ["Si", 0.4995, 0.2484, 0.2808], ["Si", 0.748, 0.9994, 0.2808], ["Si", 0.4972, 0.7472, 0.2796], ["Si", 0.7469, 0.4979, 0.2793], ["Si", 0.125, 0.125, 0.2448], ["Si", 0.375, 0.375, 0.2448], ["Si", 0.125, 0.625, 0.2448], ["Si", 0.375, 0.875, 0.2448], ["Si", 0.625, 0.125, 0.2448], ["Si", 0.875, 0.375, 0.2448], ["Si", 0.625, 0.625, 0.2448], ["Si", 0.875, 0.875, 0.2448], ["Si", 0.0, 0.0, 0.2098], ["Si", 0.25, 0.25, 0.2098], ["Si", 0.0, 0.5, 0.2098], ["Si", 0.25, 0.75, 0.2098], ["Si", 0.5, 0.0, 0.2098], ["Si", 0.75, 0.25, 0.2098], ["Si", 0.5, 0.5, 0.2098], ["Si", 0.75, 0.75, 0.2098], ["Si", 0.125, 0.375, 0.1749], ["Si", 0.375, 0.125, 0.1749], ["Si", 0.125, 0.875, 0.1749], ["Si", 0.375, 0.625, 0.1749], ["Si", 0.625, 0.375, 0.1749], ["Si", 0.875, 0.125, 0.1749], ["Si", 0.625, 0.875, 0.1749], ["Si", 0.875, 0.625, 0.1749], ["Si", 0.0, 0.25, 0.1399], ["Si", 0.25, 0.0, 0.1399], ["Si", 0.0, 0.75, 0.1399], ["Si", 0.25, 0.5, 0.1399], ["Si", 0.5, 0.25, 0.1399], ["Si", 0.75, 0.0, 0.1399], ["Si", 0.5, 0.75, 0.1399], ["Si", 0.75, 0.5, 0.1399], ["Si", 0.125, 0.125, 0.1049], ["Si", 0.375, 0.375, 0.1049], ["Si", 0.125, 0.625, 0.1049], ["Si", 0.375, 0.875, 0.1049], ["Si", 0.625, 0.125, 0.1049], ["Si", 0.875, 0.375, 0.1049], ["Si", 0.625, 0.625, 0.1049], ["Si", 0.875, 0.875, 0.1049], ["Si", 0.0014, 0.9991, 0.0692], ["Si", 0.2524, 0.2482, 0.068], ["Si", 0.0024, 0.4989, 0.0694], ["Si", 0.2519, 0.7483, 0.07], ["Si", 0.5002, 0.9993, 0.0688], ["Si", 0.7505, 0.2506, 0.0701], ["Si", 0.4997, 0.5005, 0.0687], ["Si", 0.7482, 0.752, 0.0685], ["Si", 0.1303, 0.3768, 0.0325], ["Si", 0.3772, 0.1221, 0.0316], ["Si", 0.1296, 0.8737, 0.0347], ["Si", 0.3762, 0.6271, 0.0332], ["Si", 0.6292, 0.3778, 0.0342], ["Si", 0.8743, 0.1245, 0.0349], ["Si", 0.623, 0.8758, 0.032], ["Si", 0.8778, 0.6267, 0.0346], ["Si", 0.9785, 0.268, 0.0003], ["Si", 0.2691, 0.9699, 0.9967], ["Si", 0.0219, 0.7324, 0.0004], ["Si", 0.2346, 0.5274, 0.9963], ["Si", 0.5294, 0.2334, 0.9987], ["Si", 0.7318, 0.0237, 0.9984], ["Si", 0.4797, 0.7667, 0.9962], ["Si", 0.7753, 0.4838, 0.9994], ["Ba", 0.8448, 0.6119, 0.5103], ["O", 0.773, 0.7733, 0.3862], ["Ba", 0.7518, 0.4256, 0.7538], ["O", 0.2728, 0.2711, 0.3863], ["O", 0.6662, 0.6409, 0.7632], ["Ba", 0.3166, 0.3439, 0.6], ["Ba", 0.3371, 0.1525, 0.7933], ["O", 0.9749, 0.7813, 0.9635], ["O", 0.4169, 0.0226, 0.7451], ["O", 0.2098, 0.0196, 0.9615], ["O", 0.2498, 0.5279, 0.5443], ["O", 0.9666, 0.987, 0.6207], ["Ba", 0.9822, 0.1266, 0.751], ["O", 0.9996, 0.4716, 0.8847], ["O", 0.9903, 0.4898, 0.3889], ["Ba", 0.9682, 0.9878, 0.5072], ["Ba", 0.3465, 0.1159, 0.5109], ["O", 0.4904, 0.2664, 0.5456], ["O", 0.5311, 0.7093, 0.9611], ["O", 0.1156, 0.1359, 0.5395], ["O", 0.7545, 0.0171, 0.5385], ["O", 0.9006, 0.1468, 0.4579], ["Ba", 0.1046, 0.5343, 0.7646], ["Ba", 0.4631, 0.483, 0.5122], ["O", 0.8004, 0.0175, 0.7845], ["Ba", 0.2093, 0.7329, 0.505], ["O", 0.3496, 0.8827, 0.5397], ["Ba", 0.9898, 0.0059, 0.9335], ["O", 0.7402, 0.2532, 0.6157], ["O", 0.1221, 0.0597, 0.804], ["O", 0.9965, 0.7269, 0.7937], ["Ba", 0.7189, 0.2517, 0.836], ["Ba", 0.6006, 0.8691, 0.5091], ["Ba", 0.0132, 0.8112, 0.6694], ["O", 0.5781, 0.2966, 0.7826], ["Ba", 0.4377, 0.4865, 0.798], ["O", 0.0195, 0.2206, 0.9625], ["Ba", 0.1132, 0.1197, 0.4308], ["O", 0.9947, 0.7599, 0.541], ["O", 0.6798, 0.4325, 0.8768], ["Ba", 0.0649, 0.2971, 0.8403], ["O", 0.5276, 0.028, 0.3855], ["Ba", 0.7047, 0.2329, 0.5124], ["O", 0.7857, 0.976, 0.9625], ["O", 0.4813, 0.2902, 0.9629], ["Ba", 0.2546, 0.2482, 0.9552], ["O", 0.0853, 0.3945, 0.6163], ["O", 0.4333, 0.7841, 0.6897], ["Ba", 0.6498, 0.7673, 0.6641], ["Ba", 0.8337, 0.1122, 0.662], ["Ba", 0.745, 0.9948, 0.421], ["O", 0.8753, 0.3811, 0.5332], ["Ba", 0.849, 0.3392, 0.9188], ["O", 0.5187, 0.039, 0.4655], ["Ba", 0.937, 0.9523, 0.8378], ["O", 0.8344, 0.6328, 0.6313], ["O", 0.0958, 0.9554, 0.7165], ["O", 0.6133, 0.6283, 0.5439], ["O", 0.6065, 0.8758, 0.6106], ["O", 0.1548, 0.9137, 0.4573], ["Ba", 0.5261, 0.4932, 0.9341], ["O", 0.2468, 0.3624, 0.7951], ["Ba", 0.5648, 0.104, 0.5956], ["Ba", 0.0873, 0.6115, 0.5888], ["Ba", 0.989, 0.7372, 0.4202], ["O", 0.633, 0.1316, 0.988], ["Ba", 0.1132, 0.3767, 0.5094], ["O", 0.7453, 0.2488, 0.3886], ["Ba", 0.367, 0.8726, 0.4324], ["O", 0.0405, 0.5532, 0.4654], ["O", 0.9668, 0.9696, 0.3867], ["O", 0.371, 0.8711, 0.3595], ["Ba", 0.3026, 0.6104, 0.6725], ["O", 0.6435, 0.4055, 0.4609], ["O", 0.2114, 0.7151, 0.3858], ["O", 0.3142, 0.6468, 0.7666], ["O", 0.122, 0.6252, 0.9876], ["O", 0.373, 0.8677, 0.9859], ["O", 0.877, 0.3752, 0.9902], ["Ba", 0.8611, 0.3649, 0.4388], ["Ba", 0.8282, 0.8019, 0.754], ["Ba", 0.1887, 0.9786, 0.59], ["O", 0.3446, 0.109, 0.6226], ["Ba", 0.1754, 0.8539, 0.7704], ["O", 0.9142, 0.7739, 0.8869], ["Ba", 0.8253, 0.8509, 0.5852], ["O", 0.28, 0.4869, 0.9583], ["O", 0.4032, 0.6627, 0.459], ["Ba", 0.4872, 0.7855, 0.7508], ["Ba", 0.6714, 0.4789, 0.5988], ["O", 0.7476, 0.9363, 0.7005], ["O", 0.6192, 0.6219, 0.3587], ["Ba", 0.9514, 0.2391, 0.5824], ["O", 0.7382, 0.528, 0.961], ["Ba", 0.0882, 0.6471, 0.9157], ["Ba", 0.2382, 0.4904, 0.4203], ["Ba", 0.4393, 0.7336, 0.5864], ["Ba", 0.6103, 0.6167, 0.4326], ["O", 0.2766, 0.2941, 0.4645], ["Ba", 0.639, 0.1023, 0.7423], ["O", 0.8598, 0.2744, 0.7115], ["Ba", 0.7553, 0.7604, 0.939], ["O", 0.122, 0.1189, 0.3581], ["O", 0.448, 0.5233, 0.6228], ["O", 0.7624, 0.784, 0.4647], ["O", 0.4664, 0.4691, 0.3869], ["O", 0.2013, 0.7626, 0.6304], ["Ba", 0.4914, 0.2464, 0.4228], ["O", 0.9173, 0.1491, 0.8762], ["Ba", 0.3201, 0.9885, 0.6819], ["Ba", 0.85, 0.5882, 0.8452], ["Ba", 0.9429, 0.4534, 0.6657], ["O", 0.8891, 0.3778, 0.8049], ["O", 0.0662, 0.597, 0.7023]]}, "structure_after_r2scan": {"lattice_angstrom": [[10.88, 0.0, 0.0], [0.0, 10.88, 0.0], [0.0, 0.0, 38.885]], "sites_fractional": [["Si", 0.018, 0.0191, 0.352], ["Si", 0.23, 0.2311, 0.3505], ["Si", 0.9542, 0.4566, 0.3508], ["Si", 0.267, 0.7696, 0.3521], ["Si", 0.4802, 0.9815, 0.3508], ["Si", 0.7894, 0.291, 0.3516], ["Si", 0.5174, 0.5185, 0.3521], ["Si", 0.7287, 0.7302, 0.3506], ["Si", 0.118, 0.3747, 0.3158], ["Si", 0.3738, 0.1246, 0.3149], ["Si", 0.1234, 0.8748, 0.3157], ["Si", 0.3729, 0.6246, 0.316], ["Si", 0.6278, 0.3747, 0.3164], ["Si", 0.8739, 0.1291, 0.3165], ["Si", 0.6232, 0.8746, 0.3149], ["Si", 0.8731, 0.6194, 0.3157], ["Si", 0.9992, 0.2482, 0.2801], ["Si", 0.2487, 0.9989, 0.2804], ["Si", 0.9987, 0.7478, 0.2813], ["Si", 0.2475, 0.4989, 0.2814], ["Si", 0.5013, 0.2505, 0.2812], ["Si", 0.7504, 0.0014, 0.2813], ["Si", 0.4983, 0.7486, 0.2805], ["Si", 0.7478, 0.4993, 0.2801], ["Si", 0.125, 0.125, 0.2448], ["Si", 0.375, 0.375, 0.2448], ["Si", 0.125, 0.625, 0.2448], ["Si", 0.375, 0.875, 0.2448], ["Si", 0.625, 0.125, 0.2448], ["Si", 0.875, 0.375, 0.2448], ["Si", 0.625, 0.625, 0.2448], ["Si", 0.875, 0.875, 0.2448], ["Si", 0.0, 0.0, 0.2098], ["Si", 0.25, 0.25, 0.2098], ["Si", 0.0, 0.5, 0.2098], ["Si", 0.25, 0.75, 0.2098], ["Si", 0.5, 0.0, 0.2098], ["Si", 0.75, 0.25, 0.2098], ["Si", 0.5, 0.5, 0.2098], ["Si", 0.75, 0.75, 0.2098], ["Si", 0.125, 0.375, 0.1749], ["Si", 0.375, 0.125, 0.1749], ["Si", 0.125, 0.875, 0.1749], ["Si", 0.375, 0.625, 0.1749], ["Si", 0.625, 0.375, 0.1749], ["Si", 0.875, 0.125, 0.1749], ["Si", 0.625, 0.875, 0.1749], ["Si", 0.875, 0.625, 0.1749], ["Si", 0.0, 0.25, 0.1399], ["Si", 0.25, 0.0, 0.1399], ["Si", 0.0, 0.75, 0.1399], ["Si", 0.25, 0.5, 0.1399], ["Si", 0.5, 0.25, 0.1399], ["Si", 0.75, 0.0, 0.1399], ["Si", 0.5, 0.75, 0.1399], ["Si", 0.75, 0.5, 0.1399], ["Si", 0.125, 0.125, 0.1049], ["Si", 0.375, 0.375, 0.1049], ["Si", 0.125, 0.625, 0.1049], ["Si", 0.375, 0.875, 0.1049], ["Si", 0.625, 0.125, 0.1049], ["Si", 0.875, 0.375, 0.1049], ["Si", 0.625, 0.625, 0.1049], ["Si", 0.875, 0.875, 0.1049], ["Si", 0.0011, 0.9992, 0.0696], ["Si", 0.2522, 0.2484, 0.0688], ["Si", 0.0025, 0.4991, 0.0702], ["Si", 0.2518, 0.749, 0.0702], ["Si", 0.5002, 0.999, 0.0694], ["Si", 0.7498, 0.2505, 0.0703], ["Si", 0.4992, 0.5009, 0.0692], ["Si", 0.748, 0.7523, 0.0692], ["Si", 0.1306, 0.3775, 0.0339], ["Si", 0.3761, 0.1225, 0.033], ["Si", 0.1297, 0.8755, 0.0352], ["Si", 0.377, 0.6281, 0.0338], ["Si", 0.626, 0.3769, 0.0348], ["Si", 0.8737, 0.1235, 0.0354], ["Si", 0.623, 0.8751, 0.0329], ["Si", 0.8775, 0.6268, 0.036], ["Si", 0.9796, 0.2697, 0.0025], ["Si", 0.27, 0.9745, 0.9978], ["Si", 0.0224, 0.7316, 0.002], ["Si", 0.2349, 0.5262, 0.9981], ["Si", 0.5239, 0.2321, 0.9997], ["Si", 0.729, 0.0233, 0.9994], ["Si", 0.4796, 0.7685, 0.9968], ["Si", 0.7741, 0.4836, 0.0016], ["Ba", 0.8611, 0.6264, 0.5125], ["O", 0.7751, 0.7788, 0.3868], ["Ba", 0.7849, 0.4263, 0.7578], ["O", 0.2779, 0.2789, 0.3867], ["O", 0.7164, 0.6394, 0.7799], ["Ba", 0.3403, 0.3549, 0.6005], ["Ba", 0.3847, 0.1777, 0.7944], ["O", 0.9736, 0.7814, 0.9657], ["O", 0.4553, 0.0108, 0.7521], ["O", 0.2116, 0.0267, 0.9628], ["O", 0.2626, 0.5351, 0.5465], ["O", 0.9878, 0.9972, 0.6258], ["Ba", 0.0265, 0.1302, 0.7518], ["O", 0.0214, 0.4817, 0.889], ["O", 0.9907, 0.4957, 0.3894], ["Ba", 0.9893, 0.0047, 0.5102], ["Ba", 0.3581, 0.1252, 0.5121], ["O", 0.5065, 0.2787, 0.5473], ["O", 0.5313, 0.7121, 0.9617], ["O", 0.1343, 0.1525, 0.5452], ["O", 0.7678, 0.0264, 0.5412], ["O", 0.911, 0.1622, 0.4621], ["Ba", 0.1565, 0.5563, 0.775], ["Ba", 0.48, 0.4959, 0.5145], ["O", 0.8575, 0.0162, 0.7862], ["Ba", 0.2298, 0.7494, 0.509], ["O", 0.3719, 0.898, 0.5442], ["Ba", 0.9869, 0.0098, 0.9347], ["O", 0.7607, 0.259, 0.6178], ["O", 0.1667, 0.081, 0.808], ["O", 0.0417, 0.7412, 0.804], ["Ba", 0.751, 0.2609, 0.841], ["Ba", 0.6177, 0.8807, 0.5095], ["Ba", 0.0454, 0.8262, 0.6735], ["O", 0.6094, 0.3001, 0.7896], ["Ba", 0.4919, 0.5037, 0.8125], ["O", 0.0222, 0.2248, 0.9648], ["Ba", 0.1234, 0.1366, 0.4327], ["O", 0.0129, 0.7753, 0.543], ["O", 0.6755, 0.4393, 0.88], ["Ba", 0.0968, 0.3053, 0.8441], ["O", 0.5319, 0.0335, 0.3862], ["Ba", 0.7251, 0.2449, 0.5154], ["O", 0.7806, 0.9742, 0.9634], ["O", 0.4727, 0.2869, 0.964], ["Ba", 0.2482, 0.2534, 0.9491], ["O", 0.1169, 0.4156, 0.6245], ["O", 0.4693, 0.7703, 0.6939], ["Ba", 0.6851, 0.7626, 0.666], ["Ba", 0.8363, 0.1101, 0.6638], ["Ba", 0.7524, 0.0048, 0.4227], ["O", 0.8882, 0.3994, 0.5413], ["Ba", 0.8664, 0.3569, 0.9207], ["O", 0.5315, 0.0459, 0.4659], ["Ba", 0.9796, 0.9588, 0.8392], ["O", 0.8645, 0.63, 0.6326], ["O", 0.1473, 0.959, 0.7196], ["O", 0.6324, 0.6476, 0.5456], ["O", 0.6364, 0.8919, 0.6172], ["O", 0.1783, 0.941, 0.4639], ["Ba", 0.5289, 0.4909, 0.9347], ["O", 0.2922, 0.3851, 0.8082], ["Ba", 0.5838, 0.1132, 0.5959], ["Ba", 0.1016, 0.6225, 0.592], ["Ba", 0.9862, 0.7383, 0.4214], ["O", 0.6295, 0.1312, 0.9898], ["Ba", 0.1233, 0.3881, 0.5115], ["O", 0.7514, 0.254, 0.3903], ["Ba", 0.3781, 0.8858, 0.434], ["O", 0.0412, 0.5543, 0.4661], ["O", 0.9728, 0.9741, 0.3888], ["O", 0.374, 0.8757, 0.3604], ["Ba", 0.3378, 0.6102, 0.6702], ["O", 0.6522, 0.4173, 0.4639], ["O", 0.2149, 0.7206, 0.3878], ["O", 0.3638, 0.6676, 0.7805], ["O", 0.1237, 0.6258, 0.9895], ["O", 0.3734, 0.8711, 0.9874], ["O", 0.8762, 0.3754, 0.9927], ["Ba", 0.8688, 0.3773, 0.4404], ["Ba", 0.8864, 0.7833, 0.755], ["Ba", 0.2136, 0.9916, 0.5942], ["O", 0.3717, 0.1185, 0.6269], ["Ba", 0.2316, 0.876, 0.7755], ["O", 0.9284, 0.7886, 0.8898], ["Ba", 0.848, 0.8686, 0.587], ["O", 0.2823, 0.4854, 0.9604], ["O", 0.413, 0.6749, 0.4619], ["Ba", 0.5397, 0.7815, 0.7547], ["Ba", 0.7043, 0.4842, 0.5976], ["O", 0.78, 0.9226, 0.7063], ["O", 0.6219, 0.6262, 0.3593], ["Ba", 0.9776, 0.2563, 0.5885], ["O", 0.7371, 0.5298, 0.9635], ["Ba", 0.1036, 0.6632, 0.9168], ["Ba", 0.2446, 0.4987, 0.4225], ["Ba", 0.4714, 0.7475, 0.5886], ["Ba", 0.6183, 0.6264, 0.4341], ["O", 0.2805, 0.2989, 0.4655], ["Ba", 0.6887, 0.0919, 0.7475], ["O", 0.8697, 0.2568, 0.7161], ["Ba", 0.7595, 0.7586, 0.9387], ["O", 0.1267, 0.1231, 0.3593], ["O", 0.4779, 0.5348, 0.6238], ["O", 0.7774, 0.7901, 0.4648], ["O", 0.4724, 0.4754, 0.3891], ["O", 0.2287, 0.7695, 0.6342], ["Ba", 0.4992, 0.2541, 0.4246], ["O", 0.9422, 0.1623, 0.8809], ["Ba", 0.3647, 0.983, 0.6852], ["Ba", 0.8776, 0.6083, 0.8428], ["Ba", 0.9635, 0.4644, 0.6718], ["O", 0.9195, 0.3885, 0.8097], ["O", 0.0342, 0.6184, 0.7174]]}, "definitions": "The barrier for holes is the channel's valence edge less the insulator's, and that for electrons is the insulator's conduction edge less the channel's. By our own rule, the glass's valence edge passes over one filled level for every 20 anions, which in oxides usually puts it 0.2 to 0.7 eV under the highest, and with nitrogen can put it further. Its conduction edge passes over up to as many empty levels that are spread over fewer than ten atoms.", "notes_on_the_results": {"why_null": "Most of this design's stacks have no gap, so charge can cross their interfaces and pin the line-up. The mean barriers are left null, as are those of each stack with no gap."}, "run_times": ["r²SCAN and HSE06 on the channel's crystal in our DFT code (8 atoms): 26 s on 16 vCPUs (Intel Xeon).", "melt, quench and vibrations of the glass with PET-MAD, 6 runs (88 atoms): 935 to 1,506 s each on 4 vCPUs (AMD EPYC).", "r²SCAN relaxation of the glass in our DFT code, 6 runs (88 atoms): 201 to 2,735 s each on 16 vCPUs (AMD EPYC, Intel Xeon).", "levels of the glass in our DFT code, once with HSE06 and twice with dielectric-dependent PBE0, 6 runs (88 atoms): 299 to 526 s each on 16 vCPUs (AMD EPYC, Intel Xeon).", "melt and quench of the insulator on the channel with PET-MAD, 10 runs (202 atoms): 509 to 1,329 s each on 16 vCPUs (AMD EPYC, Intel Xeon).", "r²SCAN relaxation of the stack in our DFT code, 10 runs (202 atoms): 204 to 875 s each on 16 vCPUs (AMD EPYC, Intel Xeon)."]}